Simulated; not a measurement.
{"formula": "ScZr2Co", "space_group": "P4mm", "property": "relaxed structure and formation energy", "method": {"name": "r²SCAN", "program": "dft", "known_error": "On magnetic metals in our tests, it missed measured formation enthalpies by 0.08 eV per atom and volumes by 2% on average. Its competing phases and elements may have used any of our builds. Put on one zero, their energies agreed within 0.13 meV per atom in nine of ten, but about one magnetic run in fifty ended in another state."}, "notes": ["A learned potential took the relaxation's first steps, and DFT finished it. No distortion of lower symmetry was looked for, except any that an order of spins or orbitals brings, so the crystal may be unstable against one.", "The hull is built from a list of measured and predicted phases of these elements, in the same method. Most of those were relaxed by a learned potential and then loosely by DFT, which in a few left the potential's cell as it was.", "In our tests the cohesive energies of 22 transition metals missed by 0.4 eV per atom on average, and a compound carries its elements' errors in proportion.", "The states at the Fermi level are averaged over about 0.1 eV.", "A label such as Zr1 counts that element's sites, in the structure's order.", "The formation energy is relative to hcp Sc (ferromagnetic in r²SCAN, unlike the real metal; the moments lower that metal by about 40 meV per Sc atom), ω-Zr (lower in r²SCAN than its usual form) and ferromagnetic fcc Co (lower in r²SCAN than its usual form).", "r²SCAN puts the magnetic metals Cr, Fe and Co too low in energy beside many of their compounds, so one that has been made can seem unstable, most of all where that element is among its competing phases. In our tests, the formation energies of CoSb, Co₂P, Zr₂Co, HfCo₂, FeGe, FeSi and Cr₃Si lay about 0.1 to 0.2 eV per atom above measured ones, but those of Pt's alloys with Cr or Fe (CrPt₃, FePt, FePt₃ and Fe₃Pt) lay about as far below.", "r²SCAN can give a metal moments that are too large, or that the real one lacks, and can choose the wrong order."], "structure": {"cell": {"a": 3.198, "c": 7.847}, "sites": [["Sc", "1a", 0, 0, 0], ["Zr", "1a", 0, 0, 0.4013], ["Zr", "1b", 0.5, 0.5, 0.6788], ["Co", "1b", 0.5, 0.5, 0.1998]], "relaxed_in": "r²SCAN", "before_relaxation": {"source": "a calculated one from the Alexandria database", "space_group": "P4mm", "cell": {"a": 3.212, "c": 7.639}, "sites": [["Sc", "1a", 0, 0, 0], ["Zr", "1a", 0, 0, 0.4061], ["Zr", "1b", 0.5, 0.5, 0.6899], ["Co", "1b", 0.5, 0.5, 0.2055]]}}, "values": {"formation_energy_eV_per_atom": -0.134, "energy_above_hull_meV_per_atom": 46, "cohesive_energy_eV_per_atom": 5.17, "band_gap_eV": 0.0, "states_at_fermi_level_per_eV_per_atom": 0.74, "unenhanced_sommerfeld_coefficient_mJ_per_K2_per_mol_of_atoms": 1.75, "density_g_per_cm3": 5.92, "volume_Å3_per_atom": 20.07, "magnetic_order": "ferromagnetic", "kind_of_order_is_decided_in_this_method": true, "net_moment_μB_per_formula_unit": 0.81, "dimensions_of_bonding": 3, "is_polar": true, "nearest_neighbours_Å": {"Sc–Co": 2.75, "Zr–Co": 2.76, "Zr–Zr": 3.14}, "neighbours": {"Sc": "4 Co at 2.75 Å, 5 Zr (1 at 3.15 and 4 at 3.39 Å) and 4 Sc at 3.20 Å", "Zr1": "4 Co at 2.76 Å, 8 Zr (4 at 3.14 and 4 at 3.20 Å) and 1 Sc at 3.15 Å", "Zr2": "8 Zr (4 at 3.14 and 4 at 3.20 Å) and 4 Sc at 3.39 Å", "Co": "4 Sc at 2.75 Å, 4 Zr at 2.76 Å and 4 Co at 3.20 Å"}, "lowest_mixture_of_other_formulas": [{"formula": "ScZrCo2", "space_group": "Fm-3m", "share_of_atoms": 0.5, "formation_energy_eV_per_atom": -0.344, "structure_is_from": "the Materials Project"}, {"formula": "ScZr8", "space_group": "P6/mmm", "share_of_atoms": 0.422, "formation_energy_eV_per_atom": -0.02, "structure_is_by_analogy": true}, {"formula": "Sc", "share_of_atoms": 0.078}], "energy_above_that_mixture_meV_per_atom": 46}, "notes_on_the_results": {"notes": ["Another structure of this formula, one from Alexandria in space group Pnma, lies 18 meV per atom above the crystal."]}, "run_times": {"relaxation_and_ground_state": ["The learned potential PET-OMat, first guess at the structure, which DFT may not use (4 atoms): 11 s on 4 vCPUs (AMD EPYC).", "r²SCAN single point, 9 runs: from 10 s (4 atoms, 100 k-points, spin-polarised) to 68 s (8 atoms, 288 k-points, spin-polarised, light settings) on 4 vCPUs (Intel Xeon), summing to 4.7 min.", "r²SCAN single point, 3 runs (spin-polarised): from 25 s (8 atoms, 1,350 k-points) to 47 s (16 atoms, 180 k-points, light settings) on 16 vCPUs (Intel Xeon), summing to 1.8 min.", "r²SCAN relaxation (4 atoms, 486 k-points, spin-polarised, 7 steps): 59 s on 4 vCPUs (Intel Xeon).", "r²SCAN relaxation, 2 runs (spin-polarised): 37 s (8 atoms, 256 k-points, 5 steps) and 67 s (4 atoms, 2,700 k-points, 4 steps) on 16 vCPUs (Intel Xeon).", "r²SCAN single point with band energies (4 atoms, 2,700 k-points, bands at 256 k-points, spin-polarised): 25 s on 16 vCPUs (Intel Xeon).", "Together these used 86 vCPU-minutes."]}}